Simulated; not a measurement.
{"formula": "YAu4GaAl2", "space_group": "R-3m", "property": "orbital make-up of the electronic states", "method": {"name": "r²SCAN, with Löwdin's projections of the states", "program": "our DFT code", "known_error": "In our tests on 61 crystals, our DFT code and VASP agreed within 0.05 eV on a centre and 1 point on a share nine times in ten, but another choice of orbitals often changes a share by 10 to 60% of itself, and typically moves a centre by 0.1 eV, or by 0.3 for an early metal's d and 0.7 for a metal's p."}, "notes": ["Our DFT code projects the states on free atoms' orbitals, made orthogonal by Löwdin's method, and our own script averages over energy, so counts and shares are approximate.", "A shell's centre is the mean energy of the middle 80% of its filled states, over all its element's atoms, and its marks are the means around their 10% and 90% points. Its count includes its share of the bonds, so a formally empty shell has one too.", "Energies are from the Fermi level, and states are counted down to −12 eV, or −17 for Y 4d, Ga 4s, Ga 4p and Al 3p. A shell may have gaps between its marks, so its centre is a mean and needn't be a level. Weight in a distant band can pull a mark far out, and the centre too.", "Densities of states are of both spins, and are converged to about 5%, except beside narrow peaks and in dips. Those at the Fermi level are averaged over about 0.1 eV, so beside a steep edge they take in its tail.", "The rest of the states lies in shells that aren't named, such as most elements' outer s, or in no orbital, as between the atoms. Most metals' empty p shells aren't projected on, so their neighbours' counts and shares take in part of that weight.", "The d shell of Y is wide enough to take in part of the neighbours' states, so its weight in the filled states and at the Fermi level can be too high.", "These states are calculated without spin–orbit coupling, which would split Au 5d."], "values": {"filled_shells": {"Y 4d": {"electrons_per_atom": 2.1, "centre_eV": -2.56, "lower_mark_eV": -6.4, "upper_mark_eV": -0.4}, "Au 5d": {"electrons_per_atom": 9.6, "centre_eV": -5.37, "lower_mark_eV": -6.8, "upper_mark_eV": -3.9}, "Ga 4s": {"electrons_per_atom": 1.3, "centre_eV": -6.41, "lower_mark_eV": -9.9, "upper_mark_eV": -1.4}, "Ga 4p": {"electrons_per_atom": 2.4, "centre_eV": -3.97, "lower_mark_eV": -8.4, "upper_mark_eV": -0.5}, "Al 3p": {"electrons_per_atom": 2.3, "centre_eV": -4.15, "lower_mark_eV": -8.0, "upper_mark_eV": -0.7}}, "states_at_the_fermi_level_per_eV_per_atom": 0.29, "mean_states_per_eV_per_atom_in_ranges_from_the_fermi_level": {"−1.5 to 0 eV": 0.37, "−0.3 to 0 eV": 0.33, "0 to 0.3 eV": 0.28, "0 to 1.5 eV": 0.28}, "shares_at_the_fermi_level_percent": {"Al 3p": 31, "Y 4d": 21, "Ga 4p": 13, "Au 5d": 12, "Ga 4s": 3, "the rest": 21}, "states_at_the_fermi_level_per_eV_per_atom_of_its_element": {"Y 4d": 0.49, "Au 5d": 0.067, "Ga 4s": 0.061, "Ga 4p": 0.3, "Al 3p": 0.36}}, "structure": {"cell": {"a": 4.286, "c": 28.399}, "sites": [["Y", "3a", 0, 0, 0], ["Au", "6c", 0, 0, 0.1244], ["Au", "6c", 0, 0, 0.3952], ["Ga", "3b", 0, 0, 0.5], ["Al", "6c", 0, 0, 0.2444]], "relaxed_in": "r²SCAN", "starting_structure": "a calculated one from the Alexandria database"}, "ground_state": {"method": "r²SCAN", "program": "our DFT code", "energy_above_hull_meV_per_atom": 105, "magnetic_order": "none"}, "notes_on_the_results": {"notes": ["Within 1.5 eV of the Fermi level the density of states, per eV and atom and averaged over about 0.1 eV, is highest (0.43) at −1.25 eV. Within 1.5 eV of the Fermi level it is lowest (0.25) at +1.35 eV."]}, "run_times": {"this_property": ["Our DFT code, r²SCAN single point with density of states (8 atoms, 10×10×10 k-mesh, 18×18×18 k-mesh for the density of states): 27 s on 16 vCPUs (AMD EPYC)."]}}